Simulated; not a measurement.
{"formula": "MnScInTe3", "space_group": "P2_1/m", "property": "magnetic ground state among collinear orders", "method": {"name": "r²SCAN+rVV10", "program": "dft", "known_error": "On insulators without a U in our tests, it told rightly whether a magnet has a net moment or is an antiferromagnet in 124 of 135, missed measured ordered moments by 0.4 μB on average, and gave an order to 9 of 22 that really have none. Its competing phases and elements may have used any of our builds. Put on one zero, their energies agreed within 0.13 meV per atom in nine of ten, but about one magnetic run in fifty ended in another state."}, "notes": ["The moments are spins alone, and a site's is that within a sphere whose radius is about 0.4 of its atom's shortest bond.", "The values with spin–orbit coupling rest on a further run, with no atom moved and the spins started along c. All the others leave it out.", "Without a U, the gap in r²SCAN+rVV10 of a compound with moments on an open d shell can be several times too narrow."], "caution": "Some of these results are doubtful; see the notes after them.", "structure": {"cell": {"a": 9.071, "b": 4.251, "c": 9.966, "beta": 106.87}, "sites": [["Mn", "2e", 0.0757, 0.25, 0.1008], ["Sc", "2e", 0.6683, 0.25, 0.639], ["In", "2e", 0.2028, 0.25, 0.7211], ["Te", "2e", 0.111, 0.25, 0.3772], ["Te", "2e", 0.5462, 0.25, 0.3377], ["Te", "2e", 0.77, 0.25, 0.9623]], "relaxed_in": "r²SCAN+rVV10", "starting_structure": "a calculated one from the Open Quantum Materials Database"}, "values": {"magnetic_order": "antiferromagnetic", "kind_of_order_is_decided_in_this_method": true, "net_moment_μB_per_formula_unit": 0.0, "site_moments_μB": {"Mn": [4.18, -4.18]}, "with_spin_orbit": {"sizes_of_spin_moments_μB": {"Mn": 4.18}}, "without_it_on_the_same_k_points": {"sizes_of_spin_moments_μB": {"Mn": 4.18}}, "list_of_orders": [{"order": "the ground state's order (spins opposed in all of the Mn–Mn pairs at 3.10 Å, all at 8.62 Å and all at 8.66 Å)", "energy_meV_per_magnetic_atom": -160}, {"order": "spins opposed in all of the Mn–Mn pairs at 3.10 Å, none at 8.62 Å and none at 8.66 Å", "energy_meV_per_magnetic_atom": -157}, {"order": "spins opposed in all of the Mn–Mn pairs at 3.10 Å, all at 8.62 Å and none at 8.66 Å", "energy_meV_per_magnetic_atom": -157}, {"order": "spins opposed in all of the Mn–Mn pairs at 3.10 Å, none at 8.62 Å and all at 8.66 Å", "energy_meV_per_magnetic_atom": -155}, {"order": "parallel spins", "energy_meV_per_magnetic_atom": 0}]}, "ground_state": {"method": "r²SCAN+rVV10", "program": "dft", "energy_above_hull_meV_per_atom": 38}, "notes_on_the_results": {"notes": ["By their coarse meshes of k-points, the list's energies can be several meV off.", "The crystal's relaxation moved far from the starting structure.", "Spins are opposed in all of the Mn–Mn pairs at 2.97 Å and in none at 4.25 Å. The spins form alternating (010) layers, 2.1 Å apart.", "This is the lowest state found from 14 collinear starts. The list's distances and energies, per Mn, are from rougher runs with fewer k-points, on the structure relaxed from parallel spins. With the two compared states relaxed and with the full k-points, this state lies 184 meV per Mn below parallel spins. The list leaves out further states, from −127 up."]}}